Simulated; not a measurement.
{"formula": "TiVMnCo", "space_group": "F-43m", "property": "relaxed structure and formation energy", "method": {"name": "r²SCAN", "program": "dft", "known_error": "On magnetic metals in our tests, it missed measured formation enthalpies by 0.08 eV per atom and volumes by 2% on average. Its competing phases and elements may have used any of our builds. Put on one zero, their energies agreed within 0.13 meV per atom in nine of ten, but about one magnetic run in fifty ended in another state."}, "notes": ["A learned potential took the relaxation's first steps, and DFT finished it. No distortion of lower symmetry was looked for, except any that an order of spins or orbitals brings, so the crystal may be unstable against one.", "The hull is built from a list of measured and predicted phases of these elements, in the same method. Most of those were relaxed by a learned potential and then loosely by DFT, which in a few left the potential's cell as it was.", "In our tests the cohesive energies of 22 transition metals missed by 0.4 eV per atom on average, and a compound carries its elements' errors in proportion.", "The states at the Fermi level are averaged over about 0.1 eV.", "Our list of phases has no other structure of this formula, so none was compared.", "r²SCAN puts the magnetic metals Cr, Fe and Co too low in energy beside many of their compounds, so one that has been made can seem unstable, most of all where that element is among its competing phases. In our tests, the formation energies of CoSb, Co₂P, Zr₂Co, HfCo₂, FeGe, FeSi and Cr₃Si lay about 0.1 to 0.2 eV per atom above measured ones, but those of Pt's alloys with Cr or Fe (CrPt₃, FePt, FePt₃ and Fe₃Pt) lay about as far below.", "r²SCAN can give a metal moments that are too large, or that the real one lacks, and can choose the wrong order."], "values": {"formation_energy_eV_per_atom": -0.179, "energy_above_hull_meV_per_atom": 137, "cohesive_energy_eV_per_atom": 4.51, "band_gap_eV": 0.0, "states_at_fermi_level_per_eV_per_atom": 0.64, "unenhanced_sommerfeld_coefficient_mJ_per_K2_per_mol_of_atoms": 1.51, "density_g_per_cm3": 7.13, "volume_Å3_per_atom": 12.38, "magnetic_order": "ferrimagnetic", "kind_of_order_is_decided_in_this_method": true, "net_moment_μB_per_formula_unit": 1.07, "dimensions_of_bonding": 3, "is_polar": false, "nearest_neighbours_Å": {"Ti–Co": 2.52, "Ti–Mn": 2.52, "V–Mn": 2.52}, "neighbours": {"Ti": "4 Mn at 2.52 Å, 4 Co at 2.52 Å and 6 V at 2.91 Å", "V": "4 Mn at 2.52 Å, 4 Co at 2.52 Å and 6 Ti at 2.91 Å", "Mn": "4 V at 2.52 Å, 4 Ti at 2.52 Å and 6 Co at 2.91 Å", "Co": "4 Ti at 2.52 Å, 4 V at 2.52 Å and 6 Mn at 2.91 Å"}, "lowest_mixture_of_other_formulas": [{"formula": "TiCo", "space_group": "Pm-3m", "share_of_atoms": 0.5, "formation_energy_eV_per_atom": -0.408, "structure_is_from": "the Materials Project"}, {"formula": "VMn", "space_group": "Pm-3m", "share_of_atoms": 0.5, "formation_energy_eV_per_atom": -0.224, "structure_is_from": "the Materials Project"}], "energy_above_that_mixture_meV_per_atom": 137}, "structure": {"cell": {"a": 5.83}, "sites": [["Ti", "4a", 0, 0, 0], ["V", "4b", 0.5, 0.5, 0.5], ["Mn", "4c", 0.25, 0.25, 0.25], ["Co", "4d", 0.75, 0.75, 0.75]], "relaxed_in": "r²SCAN", "before_relaxation": {"source": "a calculated one from the Alexandria database", "space_group": "F-43m", "cell": {"a": 5.847}, "sites": [["Ti", "4a", 0, 0, 0], ["V", "4b", 0.5, 0.5, 0.5], ["Mn", "4c", 0.25, 0.25, 0.25], ["Co", "4d", 0.75, 0.75, 0.75]]}}, "notes_on_the_results": {"notes": ["The formation energy is relative to ω-Ti (lower in r²SCAN than its usual form), bcc V, antiferromagnetic δ-Mn (lower in r²SCAN than its usual form) and ferromagnetic fcc Co (lower in r²SCAN than its usual form)."]}, "run_times": {"relaxation_and_ground_state": ["The learned potential PET-OMat, first guess at the structure, which DFT may not use (4 atoms): 10 s on 4 vCPUs (AMD EPYC).", "r²SCAN single point, 8 runs: from 7 s (4 atoms, 6×6×6 k-mesh, spin-polarised) to 62 s (8 atoms, 864 k-points, spin-polarised) on 4 vCPUs (Intel Xeon), summing to 3.0 min.", "r²SCAN single point, 2 runs (16 atoms, 256 k-points, spin-polarised, light settings): 19 to 33 s each on 16 vCPUs (Intel Xeon).", "r²SCAN relaxation (4 atoms, 9×9×9 k-mesh, spin-polarised, 5 steps): 19 s on 4 vCPUs (Intel Xeon).", "r²SCAN relaxation (4 atoms, 16×16×16 k-mesh, spin-polarised, 4 steps): 14 s on 16 vCPUs (Intel Xeon).", "r²SCAN single point, 5 runs (spin-polarised, light settings): from 77 s (4 atoms, 9×9×9 k-mesh) to 5.4 min (8 atoms, 512 k-points) on 4 vCPUs (Intel Xeon), summing to 16 min.", "r²SCAN single point with band energies (4 atoms, 16×16×16 k-mesh, bands at 145 k-points, spin-polarised): 33 s on 4 vCPUs (Intel Xeon).", "Together these used 96 vCPU-minutes."]}}